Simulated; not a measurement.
{"formula": "ScNi3", "space_group": "Pm-3m", "property": "magnetic ground state among collinear orders", "method": {"name": "r²SCAN", "program": "dft", "known_error": "On metals of V to Ni other than oxides and halides in our tests, it told rightly whether a magnet has a net moment or is an antiferromagnet in 82 of 96, made strong magnets' net moments 14% too large on average, and gave moments to 13 of 22 that have no magnetic order. Its competing phases and elements may have used any of our builds. Put on one zero, their energies agreed within 0.13 meV per atom in nine of ten, but about one magnetic run in fifty ended in another state."}, "notes": ["The moments are spins alone, and a site's is that within a sphere whose radius is about 0.4 of its atom's shortest bond.", "Moments that are too large can reverse the polarisation's sign, as they do in iron.", "In our tests r²SCAN made most magnetic metals' net moments too large, a few by over half. A weak moment can be several times too large, and even a large one may not be real."], "caution": "Some of these results are doubtful; see the notes after them.", "structure": {"cell": {"a": 3.673}, "sites": [["Sc", "1a", 0, 0, 0], ["Ni", "3c", 0, 0.5, 0.5]], "relaxed_in": "r²SCAN", "starting_structure": "a calculated one from the Materials Project"}, "values": {"magnetic_order": "ferromagnetic", "kind_of_order_is_decided_in_this_method": true, "net_moment_μB_per_formula_unit": 0.62, "magnetisation_T": 0.15, "site_moments_μB": {"Sc": -0.09, "Ni": 0.3}, "spin_polarisation_at_fermi_level_percent": -78, "list_of_orders": [{"order": "parallel spins", "energy_meV_per_magnetic_atom": 0}, {"order": "no moments", "energy_meV_per_magnetic_atom": 17.1}]}, "ground_state": {"method": "r²SCAN", "program": "dft", "energy_above_hull_meV_per_atom": 38}, "notes_on_the_results": {"notes": ["By their coarse meshes of k-points, the list's energies can be several meV off.", "The polarisation is averaged over about 0.1 eV, and is negative since it favours the minority spin.", "The crystal lies 38 meV per atom above another structure of this formula, one built by analogy with a form of YNi₃, in space group R-3m.", "DFT often gives a metal weak moments that the real one lacks, so this one's may not be real.", "This is the lowest state found from seven collinear starts. The list's distances and energies, per Ni, are from rougher runs with fewer k-points, on the structure relaxed from parallel spins. With the two compared states relaxed and with the full k-points, the best other state lies 19.4 meV per Ni higher."]}}